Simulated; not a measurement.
{"material": "amorphous Ta₀.₇Y₀.₃O₂.₂ on Ge", "family": "amorphous insulators on silicon, germanium and other cubic channels", "design": {"channel": "Ge", "host": "Ta", "guest": "Y", "share": 0.3, "nitrogen": 0}, "what": "one periodic stack of amorphous Ta₀.₇Y₀.₃O₂.₂ and Ge(001), with two interfaces", "formula": "Ta28Y12Ge88O104", "method": "A stack is periodic, with two abrupt interfaces on Ge(001), and has no native oxide, interlayer, hydrogen or fixed charge. The insulator has just enough extra anions to take the electrons of the faces' cut bonds. The insulator was melted and quenched between the faces by the learned potential PET-MAD, with every mass set to 25 u, under restraints that keep the channel whole, its back bonds free of anions, the anions apart and the film unpolarised. Then r²SCAN relaxed it for up to about eight steps at one k-point, with the channel's inner planes held, and lined up the two sides by the potentials at their atoms. The insulator's edges are medians over 6 cells of the glass alone, which PET-MAD quenched and r²SCAN relaxed. They are from PBE0 with 1/ε∞ of exact exchange, in one snapshot of PET-MAD's zero-point and 300 K vibrations. The channel's edges are HSE06's at r²SCAN's lattice, with the valence edge raised as spin–orbit coupling raises r²SCAN's. The code is our DFT code, but for the channel's lattice and spin–orbit shift and the glass's ε∞, which are VASP's.", "check_against_measurements": {"summary": "This method failed its check, against internal photoemission from one group on 12 channels and photoemission from seven groups on silicon. Between channels, a change in the insulator's conduction edge over the channel's valence edge was 0.68 eV off (root mean square), where 0.5 was allowed and predicting no change gives 0.70. A change of insulator was 0.69 eV off for electrons, against 0.64, and 0.87 for holes, against 0.92. Without silica, both were about twice as far off as predicting no change. Against internal photoemission, the conduction edges of insulators other than silica lay 0.5 eV too low on silicon, on average, and 0.5 eV too high on germanium. Barriers for holes were 0.7 eV too high on average, and Al₂O₃'s and HfO₂'s on silicon 0.9 to 2.3 eV too high. Nine of the alloy channels weren't compared, SiGe among them. The channel's gap, which the barrier for electrons subtracts, is unchecked, as are the density, the permittivity and the bonds.", "properties": {}}, "caveats": ["The potential feels no long-range field, and it sets where the ions near the interface end up, and so the interface's dipole. Melting eight pairs again in r²SCAN moved their mean barriers by up to 0.7 eV, and the standard errors leave that out.", "A stack has a gap if r²SCAN gives it over 0.3 eV at its one k-point. The others are averaged in, and the mean is unsound if they are the majority.", "By our own rule, a cell is partly crystallised if its cations' strongest Bragg peak is over half a perfect crystal's. Glassy ones have 0.15 to 0.4 of it, and some lie between.", "The hybrid's gaps of these glasses can miss those of real films by about 2 eV either way. Silica's is 9.9 eV against a measured 8.9 (Afanas'ev and Stesmans, 2000)."], "this_stack": {"electron_barrier_ev": 2.204, "hole_barrier_ev": 3.033, "r2scan_gap_at_one_k_point_ev": 0.824}, "mean_of_all_stacks": {"electron_barrier_ev": 1.886, "hole_barrier_ev": 3.35, "percent_with_a_gap": 100.0}, "partly_crystallised": false, "strongest_bragg_peak_of_the_cations": 0.194, "mean_atom_of_the_channel_faces": {"bonds_to_insulator_anions": 2.0, "bonds_to_insulator_cations": 0.0, "bonds_along_the_face": 0.0, "share_with_under_four_bonds": 0.0}, "largest_force_left_ev_angstrom": 0.103, "quench_ps": 14.1, "structure_from_learned_potential": {"lattice_angstrom": [[11.361, 0.0, 0.0], [0.0, 11.361, 0.0], [0.0, 0.0, 33.264]], "sites_fractional": [["Ge", 0.0032, 0.0259, 0.4246], ["Ge", 0.2298, 0.2363, 0.4247], ["Ge", 0.0331, 0.5069, 0.4283], ["Ge", 0.2344, 0.7408, 0.4318], ["Ge", 0.5312, 0.036, 0.4271], ["Ge", 0.7493, 0.2336, 0.4242], ["Ge", 0.4951, 0.5141, 0.4268], ["Ge", 0.7139, 0.7107, 0.4304], ["Ge", 0.1286, 0.3752, 0.3798], ["Ge", 0.3778, 0.1271, 0.3853], ["Ge", 0.1175, 0.8728, 0.3884], ["Ge", 0.3736, 0.6381, 0.3843], ["Ge", 0.6216, 0.3756, 0.3878], ["Ge", 0.8699, 0.1228, 0.378], ["Ge", 0.6238, 0.8704, 0.3878], ["Ge", 0.8718, 0.6162, 0.3898], ["Ge", 0.9992, 0.2509, 0.3398], ["Ge", 0.2485, 0.996, 0.3442], ["Ge", 0.9947, 0.7469, 0.3446], ["Ge", 0.2545, 0.5056, 0.3413], ["Ge", 0.5001, 0.2537, 0.3426], ["Ge", 0.7451, 0.9916, 0.3412], ["Ge", 0.5004, 0.7557, 0.342], ["Ge", 0.7499, 0.4953, 0.3439], ["Ge", 0.125, 0.125, 0.2988], ["Ge", 0.375, 0.375, 0.2988], ["Ge", 0.125, 0.625, 0.2988], ["Ge", 0.375, 0.875, 0.2988], ["Ge", 0.625, 0.125, 0.2988], ["Ge", 0.875, 0.375, 0.2988], ["Ge", 0.625, 0.625, 0.2988], ["Ge", 0.875, 0.875, 0.2988], ["Ge", 0.0, 0.0, 0.2562], ["Ge", 0.25, 0.25, 0.2562], ["Ge", 0.0, 0.5, 0.2562], ["Ge", 0.25, 0.75, 0.2562], ["Ge", 0.5, 0.0, 0.2562], ["Ge", 0.75, 0.25, 0.2562], ["Ge", 0.5, 0.5, 0.2562], ["Ge", 0.75, 0.75, 0.2562], ["Ge", 0.125, 0.375, 0.2135], ["Ge", 0.375, 0.125, 0.2135], ["Ge", 0.125, 0.875, 0.2135], ["Ge", 0.375, 0.625, 0.2135], ["Ge", 0.625, 0.375, 0.2135], ["Ge", 0.875, 0.125, 0.2135], ["Ge", 0.625, 0.875, 0.2135], ["Ge", 0.875, 0.625, 0.2135], ["Ge", 0.0, 0.25, 0.1708], ["Ge", 0.25, 0.0, 0.1708], ["Ge", 0.0, 0.75, 0.1708], ["Ge", 0.25, 0.5, 0.1708], ["Ge", 0.5, 0.25, 0.1708], ["Ge", 0.75, 0.0, 0.1708], ["Ge", 0.5, 0.75, 0.1708], ["Ge", 0.75, 0.5, 0.1708], ["Ge", 0.125, 0.125, 0.1281], ["Ge", 0.375, 0.375, 0.1281], ["Ge", 0.125, 0.625, 0.1281], ["Ge", 0.375, 0.875, 0.1281], ["Ge", 0.625, 0.125, 0.1281], ["Ge", 0.875, 0.375, 0.1281], ["Ge", 0.625, 0.625, 0.1281], ["Ge", 0.875, 0.875, 0.1281], ["Ge", 0.0018, 0.9986, 0.0872], ["Ge", 0.2479, 0.2567, 0.0843], ["Ge", 0.005, 0.4942, 0.0823], ["Ge", 0.2539, 0.7459, 0.0872], ["Ge", 0.5044, 0.0017, 0.0842], ["Ge", 0.759, 0.2384, 0.0842], ["Ge", 0.5064, 0.4954, 0.0838], ["Ge", 0.7447, 0.7513, 0.0846], ["Ge", 0.1362, 0.3768, 0.0338], ["Ge", 0.376, 0.1306, 0.0447], ["Ge", 0.1262, 0.8702, 0.0489], ["Ge", 0.3861, 0.6386, 0.0433], ["Ge", 0.6252, 0.3504, 0.0426], ["Ge", 0.8906, 0.117, 0.04], ["Ge", 0.6263, 0.8788, 0.0385], ["Ge", 0.8729, 0.6239, 0.0446], ["Ge", 0.0481, 0.2031, 0.9954], ["Ge", 0.2501, 0.9969, 0.0093], ["Ge", 0.0008, 0.7537, 0.0058], ["Ge", 0.2956, 0.5038, 0.9948], ["Ge", 0.4764, 0.2575, 0.995], ["Ge", 0.7937, 0.9611, 0.9991], ["Ge", 0.461, 0.8007, 0.9953], ["Ge", 0.7495, 0.4866, 0.0071], ["O", 0.1539, 0.0914, 0.9806], ["O", 0.3533, 0.3371, 0.7414], ["O", 0.4325, 0.8401, 0.6356], ["O", 0.0433, 0.1343, 0.5516], ["O", 0.7815, 0.3907, 0.6148], ["O", 0.8873, 0.5248, 0.8286], ["Ta", 0.7921, 0.5866, 0.8749], ["Ta", 0.6946, 0.3023, 0.6569], ["Ta", 0.0436, 0.4531, 0.8445], ["O", 0.4122, 0.3982, 0.9858], ["O", 0.7227, 0.1671, 0.7714], ["O", 0.9768, 0.7339, 0.6285], ["O", 0.6013, 0.6137, 0.4495], ["Ta", 0.649, 0.5895, 0.7159], ["O", 0.6439, 0.6367, 0.9037], ["O", 0.9107, 0.6312, 0.9064], ["O", 0.3939, 0.1912, 0.6649], ["Ta", 0.2617, 0.96, 0.8583], ["O", 0.9936, 0.233, 0.9471], ["Ta", 0.4685, 0.411, 0.8457], ["O", 0.5066, 0.7524, 0.9461], ["O", 0.9083, 0.0173, 0.8076], ["Ta", 0.2731, 0.267, 0.6959], ["O", 0.3518, 0.6961, 0.7801], ["O", 0.2425, 0.8009, 0.8707], ["Ta", 0.5096, 0.6904, 0.7915], ["O", 0.7343, 0.954, 0.7478], ["O", 0.8565, 0.1744, 0.8888], ["O", 0.8527, 0.2512, 0.6714], ["O", 0.8508, 0.4186, 0.9741], ["O", 0.913, 0.342, 0.5392], ["O", 0.5325, 0.5709, 0.8294], ["O", 0.1873, 0.8511, 0.6688], ["O", 0.0762, 0.6656, 0.7514], ["O", 0.0037, 0.8162, 0.8556], ["O", 0.3242, 0.6572, 0.5823], ["Ta", 0.4234, 0.2069, 0.6085], ["O", 0.6343, 0.2096, 0.7026], ["Ta", 0.2385, 0.4616, 0.4888], ["O", 0.34, 0.4428, 0.8109], ["O", 0.026, 0.3086, 0.6112], ["O", 0.2549, 0.3915, 0.6634], ["Ta", 0.2756, 0.7445, 0.5336], ["O", 0.0614, 0.4356, 0.4756], ["Ta", 0.7141, 0.0917, 0.9049], ["O", 0.5577, 0.9975, 0.9061], ["O", 0.3167, 0.6055, 0.5055], ["O", 0.1609, 0.5999, 0.4436], ["O", 0.2542, 0.8118, 0.4782], ["O", 0.3168, 0.0346, 0.9066], ["Ta", 0.8244, 0.8203, 0.7294], ["O", 0.7601, 0.8572, 0.6763], ["O", 0.6474, 0.1269, 0.4454], ["O", 0.9592, 0.2528, 0.8203], ["O", 0.9443, 0.0239, 0.4737], ["O", 0.5768, 0.3428, 0.8146], ["Y", 0.0709, 0.6798, 0.687], ["O", 0.2538, 0.1545, 0.6017], ["O", 0.0127, 0.0295, 0.6321], ["Ta", 0.8701, 0.8708, 0.8324], ["Ta", 0.5015, 0.9807, 0.5273], ["O", 0.7612, 0.7372, 0.8483], ["Ta", 0.2266, 0.3378, 0.7869], ["O", 0.9003, 0.855, 0.983], ["O", 0.2262, 0.6359, 0.6499], ["O", 0.1083, 0.6935, 0.535], ["Ta", 0.8429, 0.3219, 0.9269], ["O", 0.5931, 0.2241, 0.6209], ["O", 0.5019, 0.4576, 0.9015], ["Y", 0.9178, 0.5257, 0.7576], ["Y", 0.5667, 0.3447, 0.7501], ["O", 0.0889, 0.4532, 0.7884], ["Ta", 0.608, 0.0604, 0.7359], ["Ta", 0.5971, 0.8514, 0.6522], ["Y", 0.832, 0.9094, 0.5084], ["O", 0.8787, 0.7853, 0.7834], ["O", 0.3919, 0.2748, 0.8697], ["O", 0.5125, 0.5477, 0.7432], ["Ta", 0.2796, 0.7819, 0.6272], ["O", 0.1194, 0.1955, 0.6723], ["O", 0.1623, 0.331, 0.846], ["Y", 0.0931, 0.7162, 0.905], ["O", 0.2153, 0.8503, 0.5807], ["Ta", 0.089, 0.1554, 0.6037], ["Y", 0.0468, 0.1929, 0.8768], ["Y", 0.6097, 0.8252, 0.8849], ["Y", 0.8731, 0.8948, 0.6248], ["O", 0.117, 0.0266, 0.8624], ["Ta", 0.3583, 0.047, 0.7751], ["O", 0.909, 0.8327, 0.5616], ["O", 0.0547, 0.5317, 0.5964], ["O", 0.9814, 0.3846, 0.8923], ["O", 0.4889, 0.1614, 0.7627], ["O", 0.7235, 0.2234, 0.9463], ["O", 0.6432, 0.7273, 0.7534], ["O", 0.4595, 0.0989, 0.5634], ["O", 0.3902, 0.4411, 0.4573], ["O", 0.1407, 0.2994, 0.7364], ["O", 0.2172, 0.4212, 0.5404], ["O", 0.6039, 0.6909, 0.6698], ["O", 0.6602, 0.9711, 0.5251], ["O", 0.7437, 0.9927, 0.9513], ["O", 0.2702, 0.0761, 0.7268], ["Ta", 0.4504, 0.1335, 0.8931], ["O", 0.1273, 0.5894, 0.8565], ["O", 0.399, 0.3557, 0.5944], ["O", 0.3448, 0.5838, 0.9505], ["O", 0.7551, 0.4293, 0.8948], ["O", 0.0916, 0.6969, 0.9688], ["O", 0.2608, 0.1827, 0.7971], ["O", 0.469, 0.1943, 0.9472], ["O", 0.8542, 0.2772, 0.4583], ["O", 0.577, 0.9901, 0.6843], ["O", 0.6243, 0.547, 0.9802], ["O", 0.9978, 0.4631, 0.6946], ["O", 0.4857, 0.9504, 0.7564], ["Y", 0.0092, 0.2376, 0.4943], ["O", 0.763, 0.9547, 0.87], ["O", 0.4242, 0.8407, 0.5374], ["Ta", 0.9867, 0.6821, 0.5735], ["O", 0.6297, 0.4369, 0.6805], ["O", 0.974, 0.1208, 0.7327], ["Ta", 0.9179, 0.4229, 0.585], ["O", 0.1061, 0.1418, 0.4371], ["O", 0.6778, 0.8874, 0.6065], ["O", 0.7294, 0.4784, 0.7494], ["O", 0.2503, 0.9234, 0.7977], ["O", 0.3464, 0.9005, 0.9817], ["O", 0.8287, 0.6562, 0.7131], ["Ta", 0.886, 0.1656, 0.7794], ["Ta", 0.517, 0.5755, 0.9392], ["O", 0.4579, 0.01, 0.4741], ["O", 0.9707, 0.8629, 0.7076], ["O", 0.4034, 0.0466, 0.8371], ["O", 0.6092, 0.1859, 0.8756], ["Ta", 0.9891, 0.3003, 0.7013], ["O", 0.2324, 0.2868, 0.4752], ["O", 0.521, 0.8093, 0.8293], ["Y", 0.2488, 0.4849, 0.6044], ["Y", 0.1033, 0.0095, 0.6974], ["Y", 0.1803, 0.7248, 0.8015], ["O", 0.7846, 0.7734, 0.471], ["O", 0.8655, 0.5785, 0.5614], ["O", 0.9052, 0.3256, 0.7494]]}, "structure_after_r2scan": {"lattice_angstrom": [[11.361, 0.0, 0.0], [0.0, 11.361, 0.0], [0.0, 0.0, 33.264]], "sites_fractional": [["Ge", 0.004, 0.0282, 0.4237], ["Ge", 0.2307, 0.2365, 0.4236], ["Ge", 0.033, 0.5072, 0.4264], ["Ge", 0.232, 0.7404, 0.4304], ["Ge", 0.53, 0.0351, 0.4257], ["Ge", 0.7474, 0.2322, 0.4231], ["Ge", 0.498, 0.5175, 0.4264], ["Ge", 0.7166, 0.7132, 0.4295], ["Ge", 0.13, 0.3758, 0.3792], ["Ge", 0.3781, 0.1275, 0.3845], ["Ge", 0.116, 0.8732, 0.388], ["Ge", 0.3749, 0.6391, 0.3844], ["Ge", 0.621, 0.376, 0.3881], ["Ge", 0.8703, 0.124, 0.3774], ["Ge", 0.6243, 0.8706, 0.3875], ["Ge", 0.8708, 0.6172, 0.3889], ["Ge", 0.0001, 0.2512, 0.3391], ["Ge", 0.2484, 0.996, 0.3437], ["Ge", 0.9948, 0.7471, 0.3437], ["Ge", 0.2557, 0.5069, 0.3407], ["Ge", 0.5009, 0.2542, 0.342], ["Ge", 0.7455, 0.9921, 0.3405], ["Ge", 0.5009, 0.7557, 0.3412], ["Ge", 0.7491, 0.4945, 0.3432], ["Ge", 0.125, 0.125, 0.2988], ["Ge", 0.375, 0.375, 0.2988], ["Ge", 0.125, 0.625, 0.2988], ["Ge", 0.375, 0.875, 0.2988], ["Ge", 0.625, 0.125, 0.2988], ["Ge", 0.875, 0.375, 0.2988], ["Ge", 0.625, 0.625, 0.2988], ["Ge", 0.875, 0.875, 0.2988], ["Ge", 0.0, 0.0, 0.2562], ["Ge", 0.25, 0.25, 0.2562], ["Ge", 0.0, 0.5, 0.2562], ["Ge", 0.25, 0.75, 0.2562], ["Ge", 0.5, 0.0, 0.2562], ["Ge", 0.75, 0.25, 0.2562], ["Ge", 0.5, 0.5, 0.2562], ["Ge", 0.75, 0.75, 0.2562], ["Ge", 0.125, 0.375, 0.2135], ["Ge", 0.375, 0.125, 0.2135], ["Ge", 0.125, 0.875, 0.2135], ["Ge", 0.375, 0.625, 0.2135], ["Ge", 0.625, 0.375, 0.2135], ["Ge", 0.875, 0.125, 0.2135], ["Ge", 0.625, 0.875, 0.2135], ["Ge", 0.875, 0.625, 0.2135], ["Ge", 0.0, 0.25, 0.1708], ["Ge", 0.25, 0.0, 0.1708], ["Ge", 0.0, 0.75, 0.1708], ["Ge", 0.25, 0.5, 0.1708], ["Ge", 0.5, 0.25, 0.1708], ["Ge", 0.75, 0.0, 0.1708], ["Ge", 0.5, 0.75, 0.1708], ["Ge", 0.75, 0.5, 0.1708], ["Ge", 0.125, 0.125, 0.1281], ["Ge", 0.375, 0.375, 0.1281], ["Ge", 0.125, 0.625, 0.1281], ["Ge", 0.375, 0.875, 0.1281], ["Ge", 0.625, 0.125, 0.1281], ["Ge", 0.875, 0.375, 0.1281], ["Ge", 0.625, 0.625, 0.1281], ["Ge", 0.875, 0.875, 0.1281], ["Ge", 0.9996, 0.0004, 0.0872], ["Ge", 0.2472, 0.258, 0.0844], ["Ge", 0.0034, 0.4951, 0.0824], ["Ge", 0.2527, 0.747, 0.0875], ["Ge", 0.5044, 0.0015, 0.085], ["Ge", 0.7575, 0.2401, 0.0845], ["Ge", 0.5047, 0.4969, 0.084], ["Ge", 0.7446, 0.7506, 0.0849], ["Ge", 0.133, 0.3771, 0.0333], ["Ge", 0.3754, 0.1294, 0.0456], ["Ge", 0.1234, 0.8707, 0.0489], ["Ge", 0.3844, 0.6396, 0.0432], ["Ge", 0.6226, 0.3515, 0.0426], ["Ge", 0.8875, 0.1192, 0.0395], ["Ge", 0.6243, 0.8783, 0.0392], ["Ge", 0.8721, 0.6251, 0.0439], ["Ge", 0.0455, 0.2043, 0.9953], ["Ge", 0.2468, 0.9992, 0.0101], ["Ge", 0.996, 0.7589, 0.0053], ["Ge", 0.2956, 0.5035, 0.9962], ["Ge", 0.4735, 0.2556, 0.9958], ["Ge", 0.7876, 0.9649, 0.9999], ["Ge", 0.4572, 0.8024, 0.9962], ["Ge", 0.7464, 0.4873, 0.0077], ["O", 0.1512, 0.0931, 0.9809], ["O", 0.3465, 0.3417, 0.7399], ["O", 0.4238, 0.8406, 0.6361], ["O", 0.0362, 0.1355, 0.551], ["O", 0.7773, 0.3933, 0.6134], ["O", 0.8805, 0.5273, 0.8279], ["Ta", 0.7863, 0.5897, 0.8741], ["Ta", 0.6889, 0.306, 0.6553], ["Ta", 0.0375, 0.4558, 0.8436], ["O", 0.4043, 0.3933, 0.9869], ["O", 0.7151, 0.1738, 0.7704], ["O", 0.9681, 0.7366, 0.6277], ["O", 0.6042, 0.617, 0.4487], ["Ta", 0.6453, 0.5922, 0.7138], ["O", 0.6394, 0.6421, 0.9029], ["O", 0.9056, 0.6339, 0.9054], ["O", 0.3887, 0.1931, 0.6633], ["Ta", 0.2569, 0.9636, 0.8576], ["O", 0.9922, 0.2371, 0.9469], ["Ta", 0.4618, 0.4169, 0.8447], ["O", 0.503, 0.7556, 0.9469], ["O", 0.9009, 0.0238, 0.8076], ["Ta", 0.2681, 0.2685, 0.6944], ["O", 0.3481, 0.7019, 0.7787], ["O", 0.2384, 0.8042, 0.87], ["Ta", 0.5061, 0.696, 0.7895], ["O", 0.7297, 0.9615, 0.746], ["O", 0.8513, 0.1776, 0.8894], ["O", 0.8464, 0.2528, 0.67], ["O", 0.8489, 0.4202, 0.9747], ["O", 0.9079, 0.3434, 0.5376], ["O", 0.5282, 0.5761, 0.8272], ["O", 0.1787, 0.8527, 0.6681], ["O", 0.0695, 0.6695, 0.7508], ["O", 0.9994, 0.8199, 0.8549], ["O", 0.3151, 0.6595, 0.5818], ["Ta", 0.4179, 0.2091, 0.6066], ["O", 0.6274, 0.2145, 0.7013], ["Ta", 0.2363, 0.4619, 0.4875], ["O", 0.3326, 0.4477, 0.8102], ["O", 0.0212, 0.3121, 0.6096], ["O", 0.2496, 0.3931, 0.6621], ["Ta", 0.2669, 0.747, 0.5327], ["O", 0.0598, 0.4342, 0.4735], ["Ta", 0.7085, 0.0958, 0.9059], ["O", 0.5516, 0.0014, 0.9048], ["O", 0.3096, 0.607, 0.5059], ["O", 0.1603, 0.5988, 0.4424], ["O", 0.2476, 0.8116, 0.4771], ["O", 0.3102, 0.0392, 0.906], ["Ta", 0.8163, 0.8238, 0.7289], ["O", 0.7513, 0.8583, 0.6758], ["O", 0.6481, 0.1229, 0.444], ["O", 0.9498, 0.2584, 0.8193], ["O", 0.9439, 0.0257, 0.4727], ["O", 0.5699, 0.3472, 0.8139], ["Y", 0.0616, 0.6811, 0.686], ["O", 0.2475, 0.1574, 0.6004], ["O", 0.006, 0.0326, 0.6314], ["Ta", 0.8654, 0.8761, 0.8325], ["Ta", 0.4943, 0.9821, 0.5256], ["O", 0.7576, 0.7422, 0.8481], ["Ta", 0.2206, 0.3417, 0.7851], ["O", 0.8951, 0.8612, 0.9834], ["O", 0.2168, 0.6364, 0.6495], ["O", 0.0988, 0.6987, 0.5334], ["Ta", 0.8404, 0.3255, 0.9273], ["O", 0.5882, 0.2274, 0.6195], ["O", 0.4947, 0.4666, 0.9001], ["Y", 0.9112, 0.5268, 0.7568], ["Y", 0.5624, 0.3489, 0.7493], ["O", 0.0817, 0.4553, 0.7872], ["Ta", 0.6007, 0.0646, 0.7342], ["Ta", 0.5897, 0.8529, 0.6513], ["Y", 0.8279, 0.9139, 0.5074], ["O", 0.8718, 0.7933, 0.7828], ["O", 0.3875, 0.2802, 0.8693], ["O", 0.5091, 0.5536, 0.7419], ["Ta", 0.2715, 0.7821, 0.6267], ["O", 0.1143, 0.1976, 0.6711], ["O", 0.1551, 0.334, 0.8445], ["Y", 0.0882, 0.719, 0.9038], ["O", 0.2059, 0.8507, 0.5804], ["Ta", 0.0829, 0.1582, 0.6029], ["Y", 0.0397, 0.1956, 0.8751], ["Y", 0.6052, 0.8298, 0.884], ["Y", 0.8656, 0.8981, 0.6247], ["O", 0.112, 0.0297, 0.8608], ["Ta", 0.3522, 0.0516, 0.7741], ["O", 0.8995, 0.8359, 0.5616], ["O", 0.0477, 0.5356, 0.595], ["O", 0.9762, 0.3867, 0.8913], ["O", 0.4814, 0.1657, 0.7612], ["O", 0.7202, 0.2269, 0.9469], ["O", 0.6398, 0.7328, 0.751], ["O", 0.4552, 0.102, 0.5617], ["O", 0.3915, 0.4493, 0.4574], ["O", 0.1348, 0.3017, 0.735], ["O", 0.2086, 0.4209, 0.5388], ["O", 0.5984, 0.6908, 0.6676], ["O", 0.6522, 0.9662, 0.5234], ["O", 0.7322, 0.9943, 0.9523], ["O", 0.2634, 0.0786, 0.7259], ["Ta", 0.4445, 0.1382, 0.8928], ["O", 0.1222, 0.5926, 0.8548], ["O", 0.3932, 0.3576, 0.5926], ["O", 0.3422, 0.5826, 0.9516], ["O", 0.7519, 0.4334, 0.8955], ["O", 0.0849, 0.7056, 0.9673], ["O", 0.254, 0.1866, 0.7959], ["O", 0.4634, 0.1948, 0.9474], ["O", 0.8507, 0.2754, 0.4579], ["O", 0.5699, 0.9933, 0.6829], ["O", 0.6218, 0.5452, 0.9791], ["O", 0.9921, 0.4647, 0.6936], ["O", 0.4797, 0.9542, 0.7552], ["Y", 0.0051, 0.2383, 0.4932], ["O", 0.7596, 0.9588, 0.8707], ["O", 0.4137, 0.8443, 0.5365], ["Ta", 0.9786, 0.6859, 0.5724], ["O", 0.6246, 0.4413, 0.6785], ["O", 0.9678, 0.1243, 0.7319], ["Ta", 0.9119, 0.4262, 0.5829], ["O", 0.1057, 0.145, 0.4365], ["O", 0.6695, 0.8898, 0.6057], ["O", 0.7235, 0.4796, 0.7478], ["O", 0.2457, 0.9271, 0.7971], ["O", 0.3441, 0.9029, 0.9826], ["O", 0.8238, 0.6584, 0.7123], ["Ta", 0.8782, 0.1701, 0.7783], ["Ta", 0.5143, 0.5802, 0.9391], ["O", 0.4523, 0.0126, 0.4722], ["O", 0.9617, 0.8664, 0.7062], ["O", 0.3978, 0.0522, 0.8365], ["O", 0.6042, 0.1913, 0.8765], ["Ta", 0.9829, 0.3016, 0.7001], ["O", 0.2384, 0.2881, 0.4737], ["O", 0.5192, 0.814, 0.8276], ["Y", 0.2418, 0.4867, 0.6032], ["Y", 0.096, 0.0114, 0.6963], ["Y", 0.1758, 0.7269, 0.8004], ["O", 0.7893, 0.776, 0.4698], ["O", 0.8588, 0.5814, 0.5598], ["O", 0.8986, 0.3283, 0.7479]]}, "definitions": "The barrier for holes is the channel's valence edge less the insulator's, and that for electrons is the insulator's conduction edge less the channel's. By our own rule, the glass's valence edge passes over one filled level for every 20 anions, which in oxides usually puts it 0.2 to 0.7 eV under the highest, and with nitrogen can put it further. Its conduction edge passes over up to as many empty levels that are spread over fewer than ten atoms.", "run_times": ["r²SCAN and HSE06 on the channel's crystal in our DFT code (8 atoms): 44 s on 16 vCPUs (Intel Xeon).", "melt, quench and vibrations of the glass with PET-MAD, 6 runs (96 atoms): 1,650 to 1,811 s each on 4 vCPUs (AMD EPYC).", "r²SCAN relaxation of the glass in our DFT code, 6 runs (96 atoms): 253 to 549 s each on 16 vCPUs (AMD EPYC, Intel Xeon).", "levels of the glass in our DFT code, once with HSE06 and twice with dielectric-dependent PBE0, 6 runs (96 atoms): 205 to 773 s each on 16 vCPUs (AMD EPYC, Intel Xeon).", "melt and quench of the insulator on the channel with PET-MAD, 10 runs (232 atoms): 1,030 to 1,178 s each on 16 vCPUs (AMD EPYC).", "r²SCAN relaxation of the stack in our DFT code, 10 runs (232 atoms): 278 to 1,105 s each on 16 vCPUs (AMD EPYC, Intel Xeon)."]}